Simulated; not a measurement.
{"material": "amorphous Ca₀.₇Si₀.₃O₁.₃ on GaN", "family": "amorphous insulators on GaN and silicon carbide", "design": {"channel": "GaN", "host": "Ca", "guest": "Si", "share": 0.3, "nitrogen": 0}, "what": "one cell of amorphous Ca₀.₇Si₀.₃O₁.₃", "formula": "Ca35O65Si15", "method": "Quenched from the melt with the learned potential PET-MAD, which also gave the vibrations, and relaxed with its cell in r²SCAN (our DFT code). The gap with vibrations is from one snapshot, so its difference from the gap at rest is noisy. A gap is at Γ. It passes over one filled level for every 20 anions, and up to as many empty ones that are spread over fewer than ten atoms. Our DFT code is version 0.2.0, and VASP is version 6.6.1, in our patched build r10. PET-MAD gives forces in two ways, as the gradient of its energy and by a quicker direct prediction, which needn't agree with it. This cell was quenched with the gradient, and the glasses in the method's own check against measurements with the direct forces. The optical permittivity is from r²SCAN in VASP.", "check_against_measurements": {"summary": "Barriers for holes were compared with 18 photoemission values from three groups, mostly of simple oxides on GaN. A change of insulator within one group's values was 0.63 eV off, against 1.03 eV for predicting no change, but among the metal oxides alone it was hardly better than predicting no change. Barriers for electrons failed the same check (1.6 eV off, no better than no change), and oxynitrides, the interface's own dipole and the other properties are unchecked.", "properties": {"barrier for holes": {"bar": "missed, with an error in a change of 0.63 eV, where 0.5 was allowed and predicting no change gives 1.03", "least_change_taken_as_resolved": "0.65 eV"}}, "failed": {"barrier for electrons": "an error in a change of 1.63 eV, against a bar of 0.50 and 1.60 for predicting no change"}}, "known_limit": "Against 12 measured cases on GaN and SiC, ten of this method's conduction edges were within about 0.8 eV, as often high as low. MgO's was about 3 eV too low, and that of an oxide of Al and Ti 1.5 eV too high. So a change in the barrier for electrons between insulators was no better than predicting none.", "caveats": ["By our own rule, a cell is partly crystallised if its cations' strongest Bragg peak is over half a perfect crystal's. Glassy ones have 0.15 to 0.4 of it, and some lie between.", "The hybrid's gaps of these glasses can miss those of real films by about 2 eV either way. Silica's is 9.9 eV against a measured 8.9 (Afanas'ev and Stesmans, 2000), and MgO's barriers on GaN are 2.3 eV for holes and 0.1 for electrons, against a measured 1.2 and 2.8 (Supardan and colleagues, 2019)."], "quench_ps": 14.4, "partly_crystallised": false, "density_g_cm3": 2.91, "optical_permittivity_zz": 2.863, "gap_ev": {"r2scan": 4.442, "hse06": 5.463, "dielectric_dependent_pbe0": 7.107, "dielectric_dependent_pbe0_with_vibrations": 6.72}, "cations": {"Ca": {"anions_around": 6.114, "median_bond_angstrom": 2.39}, "Si": {"anions_around": 4.0, "median_bond_angstrom": 1.631}}, "largest_force_left_ev_angstrom": 0.011, "structure_from_learned_potential": {"lattice_angstrom": [[11.806, 0.0, 0.0], [0.0, 11.806, 0.0], [0.0, 0.0, 11.806]], "sites_fractional": [["O", 0.1855, 0.7712, 0.7212], ["Ca", 0.1221, 0.3465, 0.7474], ["O", 0.8294, 0.036, 0.3851], ["O", 0.9456, 0.3562, 0.6614], ["Ca", 0.778, 0.4161, 0.0886], ["O", 0.9237, 0.2253, 0.4794], ["Si", 0.9888, 0.2528, 0.9968], ["Si", 0.8706, 0.8114, 0.8081], ["Ca", 0.0596, 0.877, 0.3198], ["Si", 0.5459, 0.0755, 0.9096], ["O", 0.5398, 0.1341, 0.0378], ["Ca", 0.5229, 0.7542, 0.2578], ["O", 0.0076, 0.2725, 0.1322], ["Ca", 0.0255, 0.0709, 0.8115], ["O", 0.6157, 0.1497, 0.8177], ["Si", 0.3543, 0.3392, 0.6572], ["Ca", 0.5602, 0.4619, 0.8581], ["Ca", 0.4714, 0.1359, 0.6794], ["O", 0.8724, 0.8303, 0.4181], ["Si", 0.3708, 0.6925, 0.9893], ["O", 0.397, 0.8428, 0.3845], ["O", 0.556, 0.3089, 0.1815], ["Si", 0.3921, 0.9586, 0.3092], ["O", 0.487, 0.347, 0.6942], ["O", 0.8014, 0.6077, 0.0557], ["Ca", 0.2613, 0.8234, 0.5336], ["O", 0.3449, 0.9928, 0.6129], ["O", 0.083, 0.4753, 0.3708], ["Ca", 0.1556, 0.3642, 0.2271], ["O", 0.4581, 0.5662, 0.4913], ["O", 0.6131, 0.729, 0.5346], ["Ca", 0.4169, 0.4745, 0.1298], ["O", 0.5529, 0.5821, 0.6954], ["O", 0.1198, 0.8352, 0.1154], ["O", 0.4156, 0.0633, 0.8672], ["O", 0.2137, 0.4727, 0.0728], ["O", 0.9087, 0.3571, 0.9526], ["Ca", 0.925, 0.7328, 0.1191], ["Si", 0.1857, 0.0994, 0.2413], ["O", 0.9231, 0.1321, 0.9688], ["Si", 0.509, 0.653, 0.5859], ["Ca", 0.7772, 0.2888, 0.8239], ["Ca", 0.185, 0.6682, 0.173], ["O", 0.668, 0.8958, 0.3201], ["Ca", 0.637, 0.9736, 0.1319], ["Ca", 0.2848, 0.9411, 0.0654], ["Si", 0.6606, 0.2711, 0.2717], ["O", 0.6857, 0.6406, 0.2507], ["O", 0.2774, 0.4541, 0.6546], ["O", 0.9167, 0.8423, 0.9357], ["O", 0.615, 0.9601, 0.9295], ["Ca", 0.9013, 0.1806, 0.2814], ["O", 0.383, 0.8207, 0.9429], ["O", 0.0441, 0.6112, 0.0262], ["Ca", 0.2176, 0.1095, 0.5275], ["Ca", 0.9314, 0.9992, 0.54], ["O", 0.4114, 0.7418, 0.6322], ["O", 0.4461, 0.6126, 0.9096], ["O", 0.6615, 0.3139, 0.9806], ["O", 0.8642, 0.9029, 0.2023], ["Ca", 0.3018, 0.6203, 0.7504], ["Ca", 0.2883, 0.2041, 0.9391], ["O", 0.7355, 0.8022, 0.7875], ["Ca", 0.5813, 0.7765, 0.8948], ["Ca", 0.7264, 0.0078, 0.7434], ["O", 0.293, 0.2479, 0.7413], ["O", 0.1667, 0.6657, 0.4596], ["O", 0.1229, 0.5023, 0.8499], ["O", 0.3296, 0.4217, 0.2874], ["Si", 0.1517, 0.5431, 0.9746], ["O", 0.0686, 0.1659, 0.642], ["Si", 0.0547, 0.608, 0.3995], ["O", 0.6249, 0.7587, 0.078], ["Ca", 0.5773, 0.4171, 0.5314], ["Ca", 0.5066, 0.8942, 0.5402], ["O", 0.6941, 0.1433, 0.2351], ["Si", 0.5503, 0.273, 0.0446], ["Si", 0.8056, 0.9119, 0.3288], ["O", 0.2406, 0.127, 0.119], ["O", 0.7381, 0.5042, 0.5221], ["Ca", 0.7433, 0.607, 0.6823], ["O", 0.7755, 0.3455, 0.2677], ["Ca", 0.998, 0.9834, 0.0667], ["Ca", 0.2834, 0.4945, 0.4556], ["O", 0.9192, 0.9098, 0.7197], ["Ca", 0.1027, 0.7881, 0.9005], ["O", 0.3542, 0.2859, 0.5281], ["Ca", 0.8952, 0.4225, 0.4749], ["O", 0.6137, 0.0312, 0.5991], ["O", 0.9498, 0.6126, 0.4886], ["O", 0.0549, 0.0574, 0.2403], ["O", 0.5998, 0.5274, 0.075], ["Ca", 0.7596, 0.6659, 0.4206], ["O", 0.4496, 0.9307, 0.1874], ["O", 0.9265, 0.691, 0.7673], ["Ca", 0.3039, 0.9219, 0.785], ["O", 0.2079, 0.1969, 0.3344], ["O", 0.0999, 0.9266, 0.5019], ["O", 0.1006, 0.2447, 0.913], ["O", 0.7453, 0.4774, 0.8149], ["Si", 0.9453, 0.2271, 0.615], ["O", 0.4488, 0.0631, 0.3755], ["O", 0.857, 0.1478, 0.6887], ["Ca", 0.4012, 0.2546, 0.3431], ["O", 0.0293, 0.6798, 0.2836], ["O", 0.2389, 0.6559, 0.9527], ["Ca", 0.9096, 0.5383, 0.8895], ["O", 0.5969, 0.2743, 0.3941], ["O", 0.2538, 0.9813, 0.2866], ["O", 0.377, 0.6755, 0.1258], ["Ca", 0.643, 0.0817, 0.4194], ["O", 0.1601, 0.9732, 0.9058], ["Si", 0.6765, 0.6344, 0.1128], ["Ca", 0.0293, 0.7531, 0.611], ["O", 0.4367, 0.3299, 0.995]]}, "structure_after_r2scan": {"lattice_angstrom": [[11.675, -0.065, 0.027], [-0.065, 12.267, -0.173], [0.027, -0.173, 11.412]], "sites_fractional": [["O", 0.198, 0.7488, 0.7129], ["Ca", 0.1216, 0.333, 0.7466], ["O", 0.8355, 0.0323, 0.3867], ["O", 0.9429, 0.3411, 0.6659], ["Ca", 0.7835, 0.4196, 0.089], ["O", 0.9123, 0.2314, 0.4696], ["Si", 0.9889, 0.244, 0.9965], ["Si", 0.872, 0.8113, 0.8104], ["Ca", 0.0524, 0.8735, 0.3142], ["Si", 0.5398, 0.0787, 0.9089], ["O", 0.5387, 0.1449, 0.0392], ["Ca", 0.5298, 0.7695, 0.2369], ["O", 0.0125, 0.2684, 0.1352], ["Ca", 0.0363, 0.0657, 0.8094], ["O", 0.6051, 0.1516, 0.813], ["Si", 0.3572, 0.3412, 0.6646], ["Ca", 0.5713, 0.4779, 0.8695], ["Ca", 0.4576, 0.1228, 0.6681], ["O", 0.8596, 0.8322, 0.4251], ["Si", 0.3678, 0.6886, 0.9953], ["O", 0.4019, 0.851, 0.3757], ["O", 0.563, 0.3123, 0.1899], ["Si", 0.3987, 0.9664, 0.3079], ["O", 0.4641, 0.4089, 0.7198], ["O", 0.792, 0.5984, 0.0212], ["Ca", 0.2761, 0.809, 0.5298], ["O", 0.3385, 0.9856, 0.605], ["O", 0.0727, 0.4796, 0.3679], ["Ca", 0.1558, 0.3617, 0.2335], ["O", 0.4107, 0.6005, 0.5556], ["O", 0.6018, 0.7207, 0.5112], ["Ca", 0.4108, 0.4784, 0.1367], ["O", 0.5748, 0.6211, 0.7175], ["O", 0.1206, 0.8328, 0.1228], ["O", 0.4079, 0.056, 0.8708], ["O", 0.208, 0.4793, 0.0872], ["O", 0.9106, 0.345, 0.9497], ["Ca", 0.9041, 0.7243, 0.1149], ["Si", 0.1882, 0.1005, 0.2423], ["O", 0.925, 0.1243, 0.9724], ["Si", 0.5117, 0.6801, 0.6107], ["Ca", 0.7731, 0.2871, 0.8133], ["Ca", 0.1784, 0.6725, 0.1815], ["O", 0.6618, 0.9081, 0.3189], ["Ca", 0.6359, 0.0016, 0.1358], ["Ca", 0.284, 0.94, 0.059], ["Si", 0.6702, 0.2817, 0.2799], ["O", 0.7098, 0.6648, 0.2264], ["O", 0.254, 0.4261, 0.6344], ["O", 0.9141, 0.8359, 0.9445], ["O", 0.6124, 0.9697, 0.9295], ["Ca", 0.9063, 0.1755, 0.2785], ["O", 0.3781, 0.8105, 0.9463], ["O", 0.0333, 0.6028, 0.0233], ["Ca", 0.2068, 0.0753, 0.5111], ["Ca", 0.9294, 0.9856, 0.5473], ["O", 0.4501, 0.7895, 0.6687], ["O", 0.4334, 0.6024, 0.9129], ["O", 0.6599, 0.3213, 0.978], ["O", 0.8649, 0.898, 0.2028], ["Ca", 0.3043, 0.5876, 0.7474], ["Ca", 0.2937, 0.2033, 0.9436], ["O", 0.7383, 0.8121, 0.7789], ["Ca", 0.5674, 0.782, 0.8639], ["Ca", 0.7265, 0.0097, 0.7534], ["O", 0.3038, 0.2486, 0.7486], ["O", 0.1627, 0.6705, 0.4342], ["O", 0.1346, 0.4906, 0.8515], ["O", 0.3352, 0.4173, 0.3041], ["Si", 0.149, 0.5411, 0.9812], ["O", 0.0647, 0.1557, 0.6263], ["Si", 0.0421, 0.6079, 0.3935], ["O", 0.6102, 0.7401, 0.0479], ["Ca", 0.5658, 0.4303, 0.5438], ["Ca", 0.5294, 0.8957, 0.5213], ["O", 0.7051, 0.1573, 0.2408], ["Si", 0.5498, 0.2796, 0.0477], ["Si", 0.8014, 0.9126, 0.3308], ["O", 0.2428, 0.1203, 0.1154], ["O", 0.7287, 0.5087, 0.5106], ["Ca", 0.7586, 0.6068, 0.6761], ["O", 0.7849, 0.3558, 0.2726], ["Ca", 0.9969, 0.9729, 0.0638], ["Ca", 0.2682, 0.5073, 0.4582], ["O", 0.9328, 0.9051, 0.727], ["Ca", 0.1032, 0.778, 0.8983], ["O", 0.4066, 0.278, 0.5471], ["Ca", 0.8845, 0.4182, 0.468], ["O", 0.619, 0.0302, 0.6013], ["O", 0.9464, 0.6133, 0.4975], ["O", 0.0577, 0.054, 0.2436], ["O", 0.5964, 0.5216, 0.0856], ["Ca", 0.7628, 0.6639, 0.4108], ["O", 0.4516, 0.9405, 0.1782], ["O", 0.9278, 0.6928, 0.769], ["Ca", 0.313, 0.9033, 0.7781], ["O", 0.2104, 0.1991, 0.3369], ["O", 0.1016, 0.9122, 0.5038], ["O", 0.1028, 0.2328, 0.9109], ["O", 0.7512, 0.4662, 0.7921], ["Si", 0.9416, 0.2191, 0.6066], ["O", 0.4623, 0.0667, 0.3764], ["O", 0.8531, 0.1395, 0.6792], ["Ca", 0.4092, 0.2544, 0.3512], ["O", 0.0025, 0.6729, 0.2788], ["O", 0.2312, 0.6539, 0.9657], ["Ca", 0.9167, 0.5233, 0.8734], ["O", 0.609, 0.2843, 0.4077], ["O", 0.2589, 0.9927, 0.2966], ["O", 0.3759, 0.6753, 0.1369], ["Ca", 0.6581, 0.1011, 0.4324], ["O", 0.1566, 0.9568, 0.9012], ["Si", 0.6734, 0.6315, 0.0913], ["Ca", 0.0352, 0.7546, 0.6095], ["O", 0.4309, 0.3308, 0.0076]]}, "run_times": ["r²SCAN and HSE06 on the channel's crystal in our DFT code (4 atoms): 11 s on 16 vCPUs (Intel Xeon).", "melt and quench of the insulator on the channel with PET-MAD, 10 runs (292 atoms): 948 to 1,615 s each on 16 vCPUs (AMD EPYC, Intel Xeon).", "r²SCAN relaxation of the stack in our DFT code, 10 runs (382 atoms): 313 to 1,161 s each on 16 vCPUs (Intel Xeon).", "melt, quench and vibrations of the glass with PET-MAD, on its energy's gradient, 6 runs (115 atoms): 4,352 to 6,070 s each on 4 vCPUs (AMD EPYC).", "r²SCAN relaxation of the glass in our DFT code, 6 runs (115 atoms): 104 to 885 s each on 16 vCPUs (AMD EPYC, Intel Xeon).", "levels of the glass in our DFT code, once with HSE06 and twice with dielectric-dependent PBE0, 6 runs (115 atoms): 193 to 770 s each on 16 vCPUs (AMD EPYC, Intel Xeon)."]}